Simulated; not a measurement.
{"formula": "C16H16N2O5S", "space_group": "P2_1", "property": "effective masses", "method": {"name": "r²SCAN+rVV10 without spin–orbit coupling or phonons, as the bare bands' conductivity masses, averaged over each edge's carriers at 300 K", "program": "The DFT code and BoltzTraP2 26.3.1"}, "notes": ["A carrier's mass is the harmonic mean over directions.", "The distance to the next band is the least at one k-point, among the states within 0.1 eV of the edge.", "Values are capped at 50 mₑ. A heavier mass is only rough, and the interpolation's noise can make it far too light.", "Coordinates of k are in the reciprocal axes of the conventional cell.", "The remaining notes are on the crystal's structure and ground state.", "In a crystal of molecules, the gap in r²SCAN+rVV10 was typically 35 to 45% narrower than by G₀W₀ in our tests."], "caution": "Some of these results are doubtful; see the notes after them.", "structure": {"cell": {"a": 4.832, "b": 15.389, "c": 10.257, "beta": 98.86}, "sites": [["C", "2a", 0.0138, 0, 0.2648], ["C", "2a", 0.0096, 0.0701, 0.8137], ["C", "2a", 0.0691, 0.9252, 0.7343], ["C", "2a", 0.0695, 0.5503, 0.6346], ["C", "2a", 0.1007, 0.5184, 0.8659], ["C", "2a", 0.1606, 0.9933, 0.8199], ["C", "2a", 0.1769, 0.4338, 0.3556], ["C", "2a", 0.223, 0.9284, 0.2965], ["C", "2a", 0.2371, 0.5786, 0.2764], ["C", "2a", 0.2409, 0.846, 0.7221], ["C", "2a", 0.2649, 0.6163, 0.6617], ["C", "2a", 0.2345, 0.2453, 0.614], ["C", "2a", 0.2902, 0.5859, 0.8958], ["C", "2a", 0.3312, 0.5098, 0.3602], ["C", "2a", 0.3728, 0.6337, 0.7929], ["C", "2a", 0.3937, 0.6615, 0.2783], ["H", "2a", -0.018, 0.5368, 0.533], ["H", "2a", 0.0384, 0.4796, 0.9449], ["H", "2a", 0.08, 0.1239, 0.8785], ["H", "2a", 0.0828, 0.2405, 0.5246], ["H", "2a", 0.1875, 0.8758, 0.2247], ["H", "2a", 0.1418, 0.7759, 0.9707], ["H", "2a", 0.1323, 0.2502, 0.7014], ["H", "2a", 0.2177, 0.9017, 0.3948], ["H", "2a", 0.2465, 0.3801, 0.4204], ["H", "2a", 0.334, 0.6541, 0.5837], ["H", "2a", 0.3513, 0.9863, 0.8898], ["H", "2a", 0.3735, 0.6021, 0.9971], ["H", "2a", 0.4352, 0.9531, 0.2944], ["H", "2a", 0.3704, 0.3014, 0.6093], ["H", "2a", 0.4428, 0.8201, 0.0315], ["H", "2a", 0.477, 0.0163, 0.5706], ["O", "2a", 0.2639, 0.8165, 0.6141], ["O", "2a", 0.2354, 0.2366, 0.272], ["O", "2a", 0.2641, 0.2142, 0.035], ["O", "2a", 0.3393, 0.7188, 0.1966], ["O", "2a", 0.3983, 0.1668, 0.6199], ["N", "2a", 0.2796, 0.824, 0.9566], ["N", "2a", 0.3831, 0.8103, 0.8378], ["S", "2a", 0.4006, 0.2217, 0.1697]], "relaxed_in": "r²SCAN+rVV10", "starting_structure": "a measured one from the Crystallography Open Database"}, "values": {"electron_mass_mₑ": 4.4, "electron_masses_by_direction_mₑ": {"along a": 1.7, "along b": 15, "normal to the ab plane": "over 50"}, "electron_density_of_states_mass_mₑ": 5.7, "effective_density_of_conduction_states_at_300_K_per_cm3": 3.4e+20, "conduction_bottom_at": "Γ", "distance_to_the_next_conduction_band_eV": 0.0, "hole_mass_mₑ": 6.8, "hole_masses_by_direction_mₑ": {"along a": 2.5, "along b": 27, "normal to the ab plane": "over 50"}, "hole_density_of_states_mass_mₑ": 8.2, "effective_density_of_valence_states_at_300_K_per_cm3": 5.9e+20, "valence_top_at": "zone-boundary point k = (0.5, 0, −0.5)", "distance_to_the_next_valence_band_eV": 0.0}, "ground_state": {"method": "r²SCAN+rVV10", "program": "dft", "energy_above_hull_meV_per_atom": 250, "magnetic_order": "none"}, "notes_on_the_results": {"notes": ["Electrons, whose edge lies at Γ: 1.68 mₑ along a, 14.6 along b and 52 normal to the ab plane, with a harmonic mean of 4.40. Their density-of-states mass, with all bands and valleys, is 5.70 mₑ. At the edge's own wavevector, the next band lies 0.06 eV higher. Among the states within 0.1 eV of the edge, that vertical distance falls to zero.", "Holes, whose edge lies at the zone-boundary point k = (0.5, 0, −0.5): 2.50 mₑ along a, 26.6 along b and 490 normal to the ab plane, with a harmonic mean of 6.82. Their density-of-states mass, with all bands and valleys, is 8.21 mₑ. At the edge's own wavevector, the next band lies 0.03 eV lower. Among the states within 0.1 eV of the edge, that vertical distance falls to zero.", "HSE06 puts the valence top at zone-boundary point k = (0.5, 0, 0), so the holes' masses may differ from these.", "The remaining notes are on the crystal's structure and ground state.", "Its volume ends 5% smaller than in the measured structure from which it began. The calculation leaves out thermal and zero-point expansion."], "on_the_method": {"known_error": "We have no test on crystals of molecules or on bands as narrow as its electrons' and holes', whose masses depend strongly on the functional, and whose real carriers often hop as small polarons."}}, "run_times": {"this_property": ["r²SCAN+rVV10 single point with band energies, 5 runs (80 atoms, 20 k-points): from 23 s (bands at 33 k-points) to 7.6 min (bands at 320 k-points) on 16 vCPUs, summing to 20 min.", "BoltzTraP2, band interpolation and Boltzmann transport (80 atoms, 8 bands, 193 irreducible k-points): 3 s on 4 vCPUs (Intel Xeon).", "Together these used 5.3 vCPU-hours."]}}